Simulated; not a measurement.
{"formula": "LiNO2·H2O", "space_group": "P2_1/c", "property": "refractive index and optical absorption", "method": {"name": "r²SCAN+rVV10 by independent particles, moved to HSE06's gap, without excitons, local fields, phonons or spin–orbit coupling", "program": "dft", "known_error": "In our tests on 54 crystals with direct gaps over 1.2 eV, it missed the refractive index measured below the gap by 3% on average, while Abbe numbers were about a quarter too high, and absorption near the edge was often only half the measured."}, "notes": ["Local fields would lower the index and the absorption most for light polarised perpendicular to its layers. In our tests on four layered semiconductors, that index less the one within the layers was 0.2 to 0.6 too high, so a large birefringence may be half the real one, and a small one many times too small or of the wrong sign.", "The nitrite ion also absorbs light near 3.5 eV, by an excitation within the ion, which a band gap leaves out (in water at 354 nm: Holliman et al., 2017, Sci. Rep. 7, 11105).", "Coordinates of k are in the reciprocal axes of the conventional cell.", "The remaining notes are on the crystal's structure and ground state.", "The gap in r²SCAN+rVV10 is typically 20 to 30% too narrow, by our tests."], "values": {"refractive_index_at_long_wavelengths": 1.53, "electronic_permittivity": 2.33, "refractive_index_at_589_nm": 1.54, "refractive_index_at_589_nm_by_polarisation": {"perpendicular to the bc plane": 1.42, "along c": 1.49, "along b": 1.7}, "birefringence_at_long_wavelengths": 0.267, "birefringence_at_589_nm": 0.286, "abbe_number": 43, "onset_of_direct_absorption_at_1_per_μm_eV": 4.86, "onset_above_band_gap_eV": 0.06, "onset_of_direct_absorption_at_10_per_μm_eV": 6.62, "direct_absorption_at_589_nm_per_μm": 0, "efficiency_of_an_ideal_solar_cell_0.5_μm_thick_by_direct_absorption_percent": 0.0}, "structure": {"cell": {"a": 3.236, "b": 14.029, "c": 6.398, "beta": 109.63}, "sites": [["Li", "4e", 0.1178, 0.1652, 0.3577], ["N", "4e", 0.2474, 0.1395, 0.7703], ["H", "4e", 0.429, 0.5369, 0.2412], ["H", "4e", 0.5808, 0.6146, 0.434], ["O", "4e", 0.1035, 0.2174, 0.6776], ["O", "4e", 0.3148, 0.0782, 0.6438], ["O", "4e", 0.4654, 0.6058, 0.2717]], "relaxed_in": "r²SCAN+rVV10", "starting_structure": "a measured one from the Crystallography Open Database"}, "ground_state": {"method": "r²SCAN+rVV10", "program": "dft", "energy_above_hull_meV_per_atom": 78, "magnetic_order": "none"}, "notes_on_the_results": {"notes": ["Every transition is moved up by 1.57 eV, which makes the least direct gap 4.82 eV, as in HSE06. The band gap in HSE06 is 4.80 eV, and without phonons nothing is absorbed between the two.", "The transition across r²SCAN+rVV10's least direct gap, at a point near k = (0.47, 0, 0.13), is forbidden or nearly so: its Kane energy 2|p|²/m is under 0.01 eV. The first transition at that point whose mean Kane energy is 1 eV or more lies 1.81 eV higher.", "Some polarisation reaches 1 per μm at 4.84 eV, and at 5.15 eV all of them do, a spread of 0.31 eV. The first polarisation lies perpendicular to the ab plane and the last at 5° from a, 86° apart.", "Up to 12 eV, the mean ε₂, smoothed, has peaks of 0.24 at 5.4 eV, 6.1 at 6.8 eV, 0.26 at 8.4 eV and 1.5 at 11.4 eV.", "The onsets share the error of HSE06's gap. In our tests on crystals other than halides to which it gave 4 to 6 eV, HSE06 missed 14 measured band gaps by 0.4 eV on average, nearly always too narrow, and 28 edges of absorption by as much, either way.", "The remaining notes are on the crystal's structure and ground state.", "Its volume ends 7% smaller than in the measured structure from which it began. The calculation leaves out thermal and zero-point expansion."]}, "run_times": {"this_property": ["HSE06 single point with band energies (28 atoms, 20 k-points, bands at 8 k-points): 25 s on 16 vCPUs (AMD EPYC).", "r²SCAN+rVV10 single point with independent-particle optics, 2 runs (28 atoms, 80 k-points): 18 s (1 k-point for the optics, 40 empty bands) and 2.3 min (68 empty bands) on 16 vCPUs (AMD EPYC).", "Together these used 49 vCPU-minutes."]}}